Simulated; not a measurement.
{"step": "the O vacancy + H₂ → 2 H on its cations", "site": "a vacancy of O", "place": "1.7 Å into the amorphous Al₂O₃ from interface 1, monolayer WSe₂ under amorphous Al₂O₃", "stack": "amorphous Al₂O₃ on monolayer WSe₂", "series": ["the reactions of one O vacancy (at O147, a vacancy of O) in a stack of amorphous Al₂O₃ on monolayer WSe₂, by the reagent"], "model": "The clean cell has 220 atoms and is 13.2 × 11.4 Å in the plane. It repeats 6 Å of monolayer WSe₂ and 13 Å of amorphous Al₂O₃, with no vacuum. The periodic stack alternates unstrained monolayer WSe₂ with amorphous Al₂O₃, whose outermost O atoms are 11 Å apart, across van der Waals gaps. The oxide's faces have 2.7 H atoms per nm², in six hydroxyl groups and one water molecule that is bound to Al. The oxide was melted and quenched alone, between flat walls, on the learned potential NEP89, and then annealed on the learned potential PET-MAD, while a restraint kept the film from polarising along the normal. This one was chosen from 8 that r²SCAN+rVV10 relaxed, by their energies, gaps, built-in fields and odd coordinations. r²SCAN+rVV10 aged it by keeping whichever of 126 local disturbances lowered it, and relaxed its atoms and its period. It is one model of many possible local structures.", "method": "Plane-wave PAW DFT in our DFT code, with waves that fade out about a cutoff of 510 eV and end at 561, the one k-point (¼, ¼, ¼) and 0.01 eV of Gaussian smearing. A model of springs sketched routes for this step, with its possible partners and the sides from which they meet. A learned potential followed those, and proposed 4 routes. The meta-GGA r²SCAN took a single point at each one's top, and relaxed the ends of the lowest 3, with all atoms free in a fixed lattice. It ran a climbing-image nudged elastic band of five inner images on 2 of them, and the one with about the lowest top is given, with a preference for the named bonds and for low ends. The screened hybrid HSE06 then relaxed that route's ends and band again. The values in the double range-separated hybrid HISS are single points on HSE06's structures. The values in the GGA RPBE are single points on r²SCAN's structures. In this stack r²SCAN has rVV10 and HSE06 has D3(BJ), and the others have no dispersion. The periodic images of each stage's fitted dipole are removed by this study's own model of layered dielectrics. In the model that corrects for periodic images, the sheet has its bulk crystal's permittivities over one layer's spacing, and a further 0.6 Å of vacuum, with smoothed edges, parts it from the insulator on each side. That width was fitted to the far atoms' potentials in 58 charged states of such stacks with glasses, and in five with h-BN. Every functional's start, top and end were solved with a search for lower electronic states. This is one step at one site of one model, and another mechanism can be lower. The energies have no vibrations, tunnelling or temperature.", "known_errors": "Against 10 measured activation energies of H₂'s reaction with dangling bonds and of the H's loss, with zero-point terms, HSE06 was 0.35 eV off on average (16% of their size). That missed our marks, but beat predicting no change between like cases. The others' mean misses were: HISS 0.36 eV (17%), r²SCAN 0.39 eV (18%). At the Si and Ge of a channel, its barriers counted from H₂ in the gas were on average 0.33 eV too low (21%), and its energies to free an H atom 0.48 eV too high (18%). Some of the measured barriers count from H₂ dissolved in the oxide, which could move that first error by 0.1 eV (6%) either way. Those are all in Si, SiGe, SiC or SiO₂, and no other material's, passivant's or step's energy was checked. In 162 cases drawn at random, a wider search from another seed found a top over 0.1 eV lower in r²SCAN for 11, by up to 1.05 eV (65% of its barrier). In 124 cases, VASP's r²SCAN barrier on the same structures differed by 0.01 eV on average (0.9%). A site alone was relaxed once from the clean stack's structure, with no search for lower forms. ", "notes": ["In HSE06 the program warned that an end may lie above its minimum, which would make the barrier from it too low.", "In HSE06 and r²SCAN an atom over 5 Å away moves by over 0.4 Å between the ends, so the energies may include a change in the stack itself."], "conventions": "The reaction energy is the end's less the start's. Each is this route's own local minimum, with the reactants or the products side by side, and their lowest form can lie well under it. Atoms keep their numbers in the clean stack, but for added ones and the site's own H, which follow those, and z runs across the layers. Each near atom is given in one periodic image, so a bond may cross the cell's edge. An IAO charge is an atom's charge in our DFT code's intrinsic atomic orbitals.", "bonds_in_HSE06": {"broken": ["Al106–O191", "H221–H222"], "formed": ["Al98–H221", "Al98–H222", "Al106–O156", "Al106–H221", "Al106–H222"]}, "barrier_eV": {"HSE06": 1.05, "HISS": 1.17, "r²SCAN": 0.93, "RPBE": 0.88}, "reverse_barrier_eV": {"HSE06": 1.77, "HISS": 1.91, "r²SCAN": 1.8, "RPBE": 1.72}, "reaction_energy_eV": {"HSE06": -0.72, "HISS": -0.74, "r²SCAN": -0.87, "RPBE": -0.85}, "eV over the neutral site alone and H₂ in the gas": {"start": {"HSE06": 0.27, "HISS": 0.43, "r²SCAN": 0.35, "RPBE": 0.81}, "top": {"HSE06": 1.32, "HISS": 1.59, "r²SCAN": 1.29, "RPBE": 1.68}, "end": {"HSE06": -0.46, "HISS": -0.32, "r²SCAN": -0.52, "RPBE": -0.04}}, "agreement_of_the_functionals": {"spread_of_the_barrier": "0.29 eV, or 28% of HSE06's barrier", "all_give_the_reaction_energy_one_sign": true}, "paths": {"HSE06": {"distance_along_it_angstrom": [0.0, 1.21, 4.92, 9.16, 12.27, 15.51, 19.52], "uncorrected_energy_eV": [0.0, 0.01, 0.07, 0.09, 1.05, -0.7, -0.72], "lengths_angstrom": {"Al92–H221": [4.87, 4.93, 4.66, 4.41, 3.14, 2.94, 2.97], "Al98–H221": [2.8, 2.86, 2.79, 2.71, 1.96, 1.76, 1.77], "Al98–H222": [2.7, 2.74, 2.9, 2.79, 3.06, 1.88, 1.84], "Al106–O156": [3.18, 3.19, 3.18, 3.12, 2.81, 2.11, 2.17], "Al106–O191": [1.98, 1.98, 1.97, 1.95, 2.01, 2.71, 2.74], "Al106–H221": [2.73, 2.74, 2.85, 2.78, 1.63, 1.64, 1.64], "Al106–H222": [2.92, 2.92, 2.71, 2.66, 1.76, 1.7, 1.71], "H221–H222": [0.75, 0.75, 0.75, 0.75, 1.1, 2.25, 2.25]}}, "r²SCAN": {"distance_along_it_angstrom": [0.0, 1.63, 4.13, 7.76, 10.78, 13.9, 17.26], "uncorrected_energy_eV": [0.0, 0.01, 0.05, 0.09, 0.94, -0.84, -0.87], "lengths_angstrom": {"Al92–H221": [4.92, 4.63, 4.68, 4.43, 3.14, 2.9, 2.92], "Al98–H221": [2.84, 2.69, 2.77, 2.69, 1.96, 1.76, 1.77], "Al98–H222": [2.71, 2.9, 2.91, 2.84, 3.06, 1.9, 1.86], "Al106–O156": [3.19, 3.2, 3.19, 3.14, 2.76, 2.1, 2.12], "Al106–O191": [1.99, 1.98, 1.98, 1.96, 2.02, 2.72, 2.77], "Al106–H221": [2.75, 2.88, 2.9, 2.74, 1.64, 1.64, 1.64], "Al106–H222": [2.93, 2.79, 2.74, 2.68, 1.78, 1.69, 1.7], "H221–H222": [0.75, 0.75, 0.75, 0.76, 1.1, 2.25, 2.24]}}}, "hydrogen's_vibrations_in_r²SCAN": {"moving_atoms_with_all_others_held": ["H221", "H222"], "harmonic_modes_per_cm": {"start": [345, 420, 518, 591, 638, 4200], "top": ["1039i", 509, 839, 1031, 1408, 1862], "end": [724, 890, 1033, 1385, 1536, 1795], "H₂ in the gas": [4437]}, "zero_point_energy_to_add_eV": {"barrier": {"H": -0.066, "D": -0.047}, "top_over_H₂_in_the_gas": {"H": 0.08, "D": 0.05}, "reverse_barrier": {"H": -0.106, "D": -0.075}, "reaction_energy": {"H": 0.04, "D": 0.029}}}, "rates": {"about": "Estimates as (kT/h) exp(−barrier/kT), with any zero-point term above, and with no entropy or tunnelling. They are for atoms that already lie as at that end, so the supply of a reactant isn't in them. A barrier under 0.15 eV has none, nor has a path with no top between its ends, or an end that is held or that lies over a dip. The isotope ratio is from the harmonic partition functions of the modes above. An error of 0.1 eV is a factor of 18 at 125 °C, and of 6 at 400 °C.", "forward at 125 °C": {"log10_per_second": {"HSE06": 0.5, "HISS": -1.1, "r²SCAN": 2.0, "RPBE": 2.6}, "spread_in_decades": 3.7, "rate_over_that_with_D_for_every_moving_H": 2.7}, "forward at 400 °C": {"log10_per_second": {"HSE06": 5.8, "HISS": 4.9, "r²SCAN": 6.7, "RPBE": 7.1}, "spread_in_decades": 2.2, "rate_over_that_with_D_for_every_moving_H": 2.2}, "reverse at 125 °C": {"log10_per_second": {"HSE06": -8.1, "HISS": -9.9, "r²SCAN": -8.5, "RPBE": -7.5}, "spread_in_decades": 2.4, "rate_over_that_with_D_for_every_moving_H": 2.4}, "reverse at 400 °C": {"log10_per_second": {"HSE06": 0.7, "HISS": -0.4, "r²SCAN": 0.5, "RPBE": 1.1}, "spread_in_decades": 1.5, "rate_over_that_with_D_for_every_moving_H": 1.7}}, "electrons_in_HSE06": {"gap of monolayer WSe₂, eV": 1.75, "start": {"iao_charges": {"H221": 0.04, "H222": -0.03, "Al106": 0.85, "Al98": 0.96, "Al92": 1.33}, "localised orbitals over the valence edge of monolayer WSe₂": [{"eV": -0.98, "spin": "both", "filling": 1.0, "largest_shares": {"Al106": 0.2, "Al98": 0.16, "O116": 0.04}}]}, "top": {"iao_charges": {"H221": 0.03, "H222": -0.18, "Al106": 0.98, "Al98": 1.0, "Al92": 1.34}, "localised orbitals over the valence edge of monolayer WSe₂": [{"eV": 0.0, "spin": "both", "filling": 1.0, "largest_shares": {"H222": 0.2, "Al98": 0.13, "H221": 0.12, "Al106": 0.09}}]}, "end": {"iao_charges": {"H221": -0.22, "H222": -0.21, "Al106": 0.99, "Al98": 1.16, "Al92": 1.34}}}, "ends_in_HSE06": {"start": [{"atom": "H221", "bonds_angstrom": {"H222": 0.751}}, {"atom": "H222", "bonds_angstrom": {"H221": 0.751}}, {"atom": "Al106", "bonds_angstrom": {"O184": 1.82, "O116": 1.874, "O191": 1.983, "Al98": 2.599}, "bond_angles_degrees": [78.0, 85.8, 105.7, 113.9, 116.2, 139.0]}, {"atom": "Al98", "bonds_angstrom": {"O193": 1.758, "O176": 1.789, "O128": 1.844, "Al106": 2.599}, "bond_angles_degrees": [89.8, 103.8, 103.9, 104.0, 110.2, 138.6]}, {"atom": "Al92", "bonds_angstrom": {"O114": 1.698, "O208": 1.778, "O116": 1.803, "O115": 1.854}, "bond_angles_degrees": [94.3, 97.0, 109.2, 111.7, 113.5, 131.7]}], "end": [{"atom": "H221", "bonds_angstrom": {"Al106": 1.637, "Al98": 1.772}, "bond_angles_degrees": [101.6]}, {"atom": "H222", "bonds_angstrom": {"Al106": 1.706, "Al98": 1.836}, "bond_angles_degrees": [96.4]}, {"atom": "Al106", "bonds_angstrom": {"H221": 1.637, "H222": 1.706, "O184": 1.815, "O116": 1.994, "O156": 2.17}}, {"atom": "Al98", "bonds_angstrom": {"O193": 1.757, "H221": 1.772, "O176": 1.809, "O128": 1.817, "H222": 1.836}}, {"atom": "Al92", "bonds_angstrom": {"O114": 1.711, "O208": 1.771, "O116": 1.791, "O115": 1.849}, "bond_angles_degrees": [95.4, 100.2, 107.9, 110.1, 118.4, 124.2]}]}, "near_atoms_in_HSE06_angstrom": {"start": {"H222": [-0.03, 1.57, 0.07], "H221": [0.63, 1.68, 0.42], "Al106": [0.74, -0.76, 1.65], "Se30": [0.34, -0.46, -1.8], "Se18": [-2.96, -0.45, -1.82], "O116": [-0.1, -2.37, 1.22], "O184": [2.48, -0.68, 1.14], "O156": [2.18, 2.08, 1.76], "Al98": [-1.16, 0.84, 2.42], "Se33": [-1.33, 2.41, -1.83], "Al65": [3.3, 0.83, 1.83], "Al92": [-1.82, -2.32, 1.78], "O191": [1.64, -1.79, 3.09], "O176": [-0.29, 2.33, 2.9], "O128": [-2.49, 1.87, 1.66], "O114": [-3.03, -1.15, 1.59], "Al63": [1.28, 3.49, 2.21], "Al78": [0.88, -3.3, 2.39], "Al109": [3.24, -2.13, 1.97], "O157": [-0.23, 4.07, 1.32], "Se4": [2.0, 2.4, -1.79], "O193": [-1.87, 0.27, 3.92], "Al73": [-1.71, 3.49, 2.17], "O208": [-1.39, -2.44, 3.5], "Al110": [2.28, -0.68, 4.54], "O115": [-2.79, -3.77, 1.16], "O174": [0.57, -0.48, 5.05], "Al94": [-1.1, -1.15, 4.79], "Al75": [-4.21, 1.82, 2.05], "Al69": [-4.59, -1.06, 2.31], "H213": [-2.42, -4.67, 1.18]}, "top, those over 0.1 Å from the start": {"H222": [0.0, 0.0, 0.0], "H221": [-0.58, 0.26, 0.9], "Al106": [0.55, -0.75, 1.5], "Se30": [1.54, -0.28, -1.86], "Se18": [-1.79, -0.28, -1.85], "O116": [-0.43, -2.32, 1.26], "O184": [2.31, -0.78, 1.11], "O156": [1.66, 1.82, 1.74], "Al98": [-1.58, 0.84, 2.48], "Se33": [-0.12, 2.59, -1.81], "Al65": [2.99, 0.78, 1.84], "Al92": [-2.14, -2.3, 1.81], "O191": [1.33, -1.76, 3.05], "O176": [-0.66, 2.3, 2.95], "O128": [-2.87, 1.88, 1.71], "O114": [-3.34, -1.11, 1.62], "Al63": [0.9, 3.33, 2.21], "Al78": [0.53, -3.27, 2.44], "Al109": [2.96, -2.24, 1.94], "O157": [-0.58, 3.97, 1.3], "Se4": [3.19, 2.6, -1.82], "O193": [-2.24, 0.24, 3.98], "Al73": [-2.07, 3.48, 2.2], "O208": [-1.73, -2.45, 3.53], "Al110": [1.95, -0.7, 4.53], "O115": [-3.11, -3.76, 1.21], "O174": [0.23, -0.52, 5.05], "Al94": [-1.45, -1.18, 4.83], "Al75": [-4.57, 1.81, 2.1], "Al69": [-4.91, -1.07, 2.33], "H213": [-2.73, -4.66, 1.24]}, "end, those over 0.1 Å from the start": {"H222": [-0.69, 0.51, 0.7], "H221": [-0.01, -0.1, 2.75], "Al106": [0.7, -0.28, 1.29], "Se30": [0.8, -0.43, -1.74], "Se18": [-2.51, -0.43, -1.75], "O116": [-0.17, -2.07, 1.23], "O184": [2.44, -0.78, 1.12], "O156": [1.68, 1.64, 1.58], "Al98": [-1.43, 0.87, 2.35], "Se33": [-0.87, 2.44, -1.74], "Al65": [3.17, 0.75, 1.82], "Al92": [-1.88, -2.2, 1.77], "O191": [1.75, -1.93, 3.22], "O176": [-0.49, 2.33, 2.84], "O128": [-2.71, 1.95, 1.64], "O114": [-3.03, -0.94, 1.63], "Al63": [1.06, 3.29, 2.13], "Al78": [0.76, -3.12, 2.38], "Al109": [3.13, -2.24, 1.99], "O157": [-0.38, 4.03, 1.24], "Se4": [2.45, 2.44, -1.73], "O193": [-2.03, 0.31, 3.9], "Al73": [-1.88, 3.53, 2.14], "O208": [-1.49, -2.4, 3.49], "Al110": [2.16, -0.71, 4.52], "O115": [-2.88, -3.63, 1.17], "O174": [0.45, -0.52, 5.07], "Al94": [-1.22, -1.11, 4.76], "Al75": [-4.4, 1.89, 2.05], "Al69": [-4.65, -0.98, 2.28], "H213": [-2.49, -4.52, 1.19]}}, "other_routes_in_r²SCAN": ["Its top lies 0.32 eV over the given one's."], "run_times": ["r²SCAN relaxation in our DFT code (220 atoms): 133 s on 16 vCPUs (AMD EPYC).", "r²SCAN single point with a search for lower states in our DFT code, 5 runs (219 to 221 atoms): 285 to 1,003 s each on 16 vCPUs (AMD EPYC, Intel Xeon).", "sketches of the reaction's routes from a model of springs: 6 s on 2 vCPUs (AMD EPYC).", "searches for saddles and their ends with a learned potential, and not DFT (221 atoms): 77 s on one shared H100.", "r²SCAN single point in our DFT code, 4 runs (221 atoms): 50 to 105 s each on 16 vCPUs (Intel Xeon).", "r²SCAN relaxation of a reaction's end in our DFT code, 7 runs (219 to 221 atoms): 137 to 460 s each on 16 vCPUs (AMD EPYC, Intel Xeon).", "r²SCAN elastic band in our DFT code, 2 runs (221 atoms): 101 to 114 s each on one H100.", "HSE06 relaxation in our DFT code (220 atoms): 34 s on one H200.", "HSE06 single point with a search for lower states in our DFT code (220 atoms): 45 s on one H200.", "HSE06 relaxation of a reaction's end in our DFT code, 3 runs (219 to 221 atoms): 607 to 1,148 s each on 16 vCPUs (AMD EPYC, AMD EPYC 9755, Intel Xeon).", "HSE06 elastic band in our DFT code (221 atoms): 5,080 s on 32 vCPUs (Intel Xeon).", "HSE06 single point with a search for lower states in our DFT code, 4 runs (219 to 221 atoms): 986 to 2,162 s each on 32 vCPUs (Intel Xeon).", "HISS single point with a search for lower states in our DFT code, 4 runs (219 to 221 atoms): 878 to 1,628 s each on 32 vCPUs (AMD EPYC, AMD EPYC 9755).", "HISS single point with a search for lower states in our DFT code (220 atoms): 72 s on one H100.", "RPBE single point with a search for lower states in our DFT code, 5 runs (219 to 221 atoms): 77 to 239 s each on 16 vCPUs (AMD EPYC, Intel Xeon).", "r²SCAN displacements of hydrogen in our DFT code, 3 runs (221 atoms): 369 to 848 s each on 16 vCPUs (AMD EPYC, Intel Xeon)."]}